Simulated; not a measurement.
{"material": "amorphous Zr₇₆La₂₄ oxide", "nominal_atomic_percent": {"La": 8.33, "O": 65.28, "Zr": 26.39}, "how_its_cells_were_made": "The learned potential PET-MAD-S 1.6 cooled 6 melts of about 98 atoms (starting temperature 4000 to 4400 K) at 89 to 97 K/ps, with its pressure corrected to DFT's, to 45% of their starting temperature, and then to 300 K in a few ps. VASP, in r²SCAN+rVV10 without spin, then relaxed each glass's atoms and volume at 0 K. Springs kept the hot anions from pairing. So fast a quench leaves more disorder than a real glass has, and the composition may really crystallise or unmix.", "cells": 6, "density": {"method": "The volume that VASP's r²SCAN+rVV10 gave after the learned potential's quench.", "known_error": "It was 4% from the measured density (root mean square) in 45 oxide glasses and dense films.", "g_per_cm3": 5.7}, "thermal_conductivity": {"method": "Calculated by the harmonic theory of Allen and Feldman, in r²SCAN+rVV10 without spin, by our plane-wave PAW DFT code. That relaxed each cell's atoms again at its volume, to 0.003 eV/Å, and found its force constants by perturbation theory, at 500 eV and Γ. They were interpolated to 4×4×4 wavevectors, with the long-ranged forces of the Born charges. A mode's diffusivity sums its couplings to the others by the heat flux, and we gave that sum's delta function a Gaussian's standard deviation of 1.1 meV, which is four spacings of the lower half of the modes. The modes have Bose–Einstein statistics, and the structure is frozen at every temperature. Anharmonicity, the long free paths of sound waves, any electrons' heat and a film's interfaces are left out.", "known_error": "It usually reads low, and it failed its check on films. For about 55 bulk oxide glasses at room temperature, it gave a median 0.8 of the measured value, and 0.65 to 1.1 for eight in ten. About a quarter of those were measured as diffusivities, which we multiplied by our own heat capacities. For 19 oxide and nitride films the median was 0.8 too, but that range was 0.5 to 1.6, and it predicted the changes between one laboratory's films no better than assuming none. In–Zn and In–Ga–Zn oxides read 0.45 to 0.75, and no oxide of Hf or Zr could be checked. Other temperatures are nearly unchecked, and the cold values can be much lower still, as Si₃N₄'s was at 100 K.", "numerical_tests": "In tests on three to fourteen oxide cells each, other k-points, a higher cutoff or HSE06 moved the value at 300 K by under 2%. Twice the atoms moved Al₂O₃'s by 2%, and SiO₂'s by −1 ± 8%. VASP's force constants, with our own sum, agreed within 3% in two cells.", "cautions": ["Some of these results are doubtful; see the notes after them."], "at_300_k_w_per_m_k": 0.913, "its_standard_error_over_the_cells": 0.008, "by_cell_at_300_k_w_per_m_k": {"1": 0.895, "2": 0.922, "3": 0.886, "4": 0.909, "5": 0.92, "6": 0.943}, "thermal_diffusivity_at_300_k_mm2_per_s": 0.379, "by_temperature_w_per_m_k": {"100 K": 0.448, "150 K": 0.631, "200 K": 0.761, "250 K": 0.851, "300 K": 0.913, "400 K": 0.987, "500 K": 1.03, "600 K": 1.05}, "notes_on_the_results": {"cautions": ["In cell 1, the Bragg reflections are near or over our limit for a glass, so there may be some crystalline order."]}}, "minimum_thermal_conductivity": {"method": "Cahill and Pohl's formula, for comparison, with the speeds of sound from Voigt's averages of VASP's r²SCAN+rVV10 elastic constants. For those a learned potential proposed how the ions follow a strain.", "known_error": "For about 75 oxides and nitrides, the value at 300 K was a median 1.0 times the measured one, and 0.7 to 1.6 for eight in ten. Such cells' Young's moduli average about a fifth under the measured ones, so the speeds are probably a tenth low.", "longitudinal_and_transverse_speeds_km_per_s": [5.58, 2.91], "at_300_k_w_per_m_k": 0.99, "at_high_temperature_w_per_m_k": 1.1}, "thermodynamics": {"method": "Our harmonic sums over the same r²SCAN+rVV10 modes of our DFT code, at constant volume.", "known_error": "They weren't checked against measurements. They leave out anharmonicity, expansion, the glass transition and the configurational entropy.", "heat_capacity_j_per_g_k": {"100 K": 0.173, "150 K": 0.266, "200 K": 0.336, "250 K": 0.387, "300 K": 0.422, "400 K": 0.467, "500 K": 0.491, "600 K": 0.505}, "vibrational_entropy_at_300_k_j_per_k_and_mole_of_atoms": 20.3, "zero_point_energy_mev_per_atom": 64.1}, "vibrations": {"method": "Our sums over the same harmonic r²SCAN+rVV10 modes and Allen–Feldman diffusivities of our DFT code, with the cells pooled. A participation ratio is 1 where all atoms share a mode's energy equally.", "known_error": "They weren't checked against measurements. In four cells of various glasses, VASP's wavenumbers agreed within about 5 cm⁻¹ (root mean square). So small a cell describes the lowest band poorly, and overstates a localised mode's participation ratio.", "columns": ["per cent of the modes", "their mean diffusivity in mm²/s", "per cent of the conductivity at 300 K", "their mean participation ratio at Γ", "per cent of the infrared intensity at Γ, by the Born charges of every cell"], "by_wavenumber_per_cm": {"0 to 50": [1.5, 0.96, 4.7, 0.13, 0.1], "50 to 100": [6.8, 0.565, 12.9, 0.22, 1.0], "100 to 150": [9.5, 0.472, 14.8, 0.3, 2.2], "150 to 200": [9.6, 0.418, 12.8, 0.38, 4.9], "200 to 250": [9.2, 0.364, 10.3, 0.41, 6.9], "250 to 300": [9.1, 0.326, 8.8, 0.44, 11.7], "300 to 350": [8.4, 0.309, 7.2, 0.43, 17.3], "350 to 400": [8.3, 0.326, 7.0, 0.41, 17.2], "400 to 450": [7.8, 0.328, 6.2, 0.39, 12.5], "450 to 500": [7.5, 0.305, 5.1, 0.36, 9.4], "500 to 550": [6.6, 0.297, 4.0, 0.32, 7.8], "550 to 600": [4.4, 0.285, 2.4, 0.31, 3.7], "600 to 650": [3.0, 0.249, 1.3, 0.3, 1.8], "650 to 700": [3.4, 0.256, 1.3, 0.26, 1.4], "700 to 750": [3.2, 0.223, 1.0, 0.18, 1.4], "750 to 800": [1.6, 0.121, 0.2, 0.09, 0.6]}}, "dielectric_response": {"method": "Perturbation theory in r²SCAN+rVV10 by our DFT code, on a shifted 2×2×2 mesh, with the ions' part from the harmonic modes at Γ. One soft mode can dominate that part in a cell, so these are medians over every cell.", "known_error": "These weren't themselves checked against measurements. In 356 oxide cells both constants were a median 2% above those of a method in VASP, whose static constant erred by about 25% against measured oxides. That one was 1.6 to 1.8 times too high for five of nine films with much La or Zr, and only 0.4 to 0.6 of the four highest measured constants, those of Nb₂O₅, SrTa₂O₆, LaLuO₃ and a bismuth borate.", "electronic_dielectric_constant": 4.57, "static_dielectric_constant": 23.7, "mean_born_charges_e": {"La": 4.31, "O": -2.59, "Zr": 5.06}}, "run_times": ["r²SCAN+rVV10 relaxation, perturbation theory with a field and Allen–Feldman sums in our DFT code, 6 runs (98 atoms): 511 to 616 s each on 16 vCPUs (AMD EPYC)."]}